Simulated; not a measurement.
{"formula": "Cs2Cd2AsP", "space_group": "P4mm", "property": "band gap", "method": {"name": "HSE06, without phonons or spin–orbit coupling, but for the values that name the coupling", "program": "dft", "known_error": "In our tests on 27 semiconductors to which it gave under 1 eV, HSE06 missed the measured gap by 0.2 eV on average."}, "notes": ["In our tests on 16 gaps under 4 eV, HSE06 with the coupling was 0.2 eV narrower than measured on average, and it can be 1 eV narrower in an ionic crystal."], "caution": "The crystal's structure or ground state is in some doubt; see the notes after the results.", "values": {"band_gap_eV": 0.93, "gap_type": "indirect", "valence_top_at": "Z", "conduction_bottom_at": "Γ", "least_direct_gap_eV": 1.0, "least_direct_gap_at": "Γ", "band_gap_with_spin_orbit_eV": 0.87}, "structure": {"cell": {"a": 4.581, "c": 8.558}, "sites": [["Cs", "1a", 0, 0, 0], ["Cs", "1b", 0.5, 0.5, 0.2891], ["Cd", "2c", 0.5, 0, 0.6503], ["As", "1a", 0, 0, 0.4641], ["P", "1b", 0.5, 0.5, 0.8257]], "relaxed_in": "r²SCAN+rVV10", "starting_structure": "a calculated one from the Open Quantum Materials Database"}, "ground_state": {"method": "r²SCAN+rVV10", "program": "dft", "energy_above_hull_meV_per_atom": 2, "band_gap_eV": 0.55, "magnetic_order": "none"}, "notes_on_the_results": {"notes": ["The gap with spin–orbit coupling is HSE06's, less the 0.06 eV that the coupling takes from the gap in r²SCAN on this structure.", "The remaining notes are on the crystal's structure and ground state.", "The crystal's strongest bonds, judged by their lengths, formed layers before its relaxation, and now form a three-dimensional network."]}, "run_times": {"this_property": ["HSE06 single point with band energies (6 atoms, 108 k-points, bands at 1 k-point): 17 s on 16 vCPUs (AMD EPYC).", "r²SCAN single point, 2 runs (6 atoms): 5 s (75 k-points) and 9 s (192 k-points) on 4 vCPUs (AMD EPYC).", "r²SCAN single point with band energies, 2 runs (6 atoms, 128 k-points): 8 s (bands at 6 k-points) and 13 s (bands at 92 k-points) on 4 vCPUs (AMD EPYC).", "r²SCAN+SOC single point with band energies (6 atoms, 100 k-points, with a search for the band edges over many further k-points): 41 s on 16 vCPUs (Intel Xeon).", "Together these used 18 vCPU-minutes.", "Of these, the runs added for a study of the band edges with spin–orbit coupling (methods run: r²SCAN, r²SCAN+SOC) used 13 vCPU-minutes.", "A calculation may also rest on runs that weren't added for it."]}}